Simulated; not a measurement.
{"series": "Decomposition of MO2Cl in the gas", "what_changes": "the metal M", "about": "These values are gathered from the members' own records, and the series may have further members that aren't given here. A pair of members is compared in the methods that have both. The methods disagree on it if two put it in opposite orders, each by more than any stated margin, and it's otherwise too close to tell if one is within that margin. Signs are counted likewise. A percentage is null where the mean size is within the margin. Agreement between methods doesn't show that they're right.", "quantities": [{"quantity": "log10 of the forward rate per second of the first step of decomposition, or of a ceiling on it, at 300 °C", "methods_and_checks": ["Single points in Gaussian bases in the DFT code, on PBE0-D3(BJ) structures, for the single steps that a search with the learned potential OrbMol-v2 found likeliest. Saddles have transition-state theory's rates, and bonds that break without one a ceiling, from rejoining at every collision. The rates are for 10 Pa of the vapour in 100 Pa of N2, and are forward ones alone, so less is lost where the products rejoin. Surfaces, chains and routes of several steps aren't counted, and can be far faster. Against 5 measured rates of silanes' and aluminium alkyls' eliminations at high pressure, the rates were off by a mean factor of 18.1 in ωB97M-V, 19.8 in PBE0-D3(BJ) and 86.0 in r²SCAN-D4. As free-energy barriers, in ωB97M-V, 8 differences between them of over 0.2 eV (0.68 on average) were 29% off, and 100% had the right sign. So ωB97M-V missed our pass mark (tenfold, with differences under 50% off and 85% right in sign). No transition metal's rate was checked, nor the slowing at low pressure."], "members": [{"member": "MoO2Cl", "note": "In ωB97M-V at 300 °C the fastest is MoO2Cl → MoO2 + Cl, which has only a ceiling. It's for single molecules, with no oligomer counted. Its own record has doubts.", "ωB97M-V": -26.8, "PBE0-D3(BJ)": -26.7, "r²SCAN-D4": -27.7, "ωB97M(2)": -27.5, "CCSD(T)": -26.7}, {"member": "WO2Cl", "note": "In ωB97M-V at 300 °C the fastest is WO2Cl → WO2 + Cl, which has only a ceiling. It's for single molecules, with no oligomer counted. Its own record has doubts.", "ωB97M-V": -29.3, "PBE0-D3(BJ)": -29.6, "r²SCAN-D4": -30.3, "ωB97M(2)": -29.0, "CCSD(T)": -27.3}], "agreement": {"margin": 0.5, "all methods": {"on_each_member's_sign": {"agree": 2, "disagree": 0}, "on_each_pair's_order": {"agree": 1, "disagree": 0}}, "PBE0-D3(BJ) against ωB97M-V": {"on_each_member's_sign": {"agree": 2, "disagree": 0}, "on_each_pair's_order": {"agree": 1, "disagree": 0}, "mean_difference": -0.1, "mean_absolute_difference_as_percent_of_the_mean_size": 0.7, "mean_absolute_difference_in_changes_between_members_as_percent_of_their_mean_size": 16.0}, "r²SCAN-D4 against ωB97M-V": {"on_each_member's_sign": {"agree": 2, "disagree": 0}, "on_each_pair's_order": {"agree": 1, "disagree": 0}, "mean_difference": -0.95, "mean_absolute_difference_as_percent_of_the_mean_size": 3.4, "mean_absolute_difference_in_changes_between_members_as_percent_of_their_mean_size": 4.0}, "ωB97M(2) against ωB97M-V": {"on_each_member's_sign": {"agree": 2, "disagree": 0}, "on_each_pair's_order": {"agree": 1, "disagree": 0}, "mean_difference": -0.2, "mean_absolute_difference_as_percent_of_the_mean_size": 1.8, "mean_absolute_difference_in_changes_between_members_as_percent_of_their_mean_size": 40.0}, "CCSD(T) against ωB97M-V": {"on_each_member's_sign": {"agree": 2, "disagree": 0}, "on_each_pair's_order": {"agree": 1, "disagree": 0}, "mean_difference": 1.05, "mean_absolute_difference_as_percent_of_the_mean_size": 3.7, "mean_absolute_difference_in_changes_between_members_as_percent_of_their_mean_size": 76.0}}}]}